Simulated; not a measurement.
{"formula": "TiPdZn", "space_group": "P-3m1", "property": "orbital make-up of the electronic states", "method": {"name": "r²SCAN, with Löwdin's projections of the states", "program": "our DFT code", "known_error": "In our tests on 61 crystals, our DFT code and VASP agreed within 0.05 eV on a centre and 1 point on a share nine times in ten, but another choice of orbitals often changes a share by 10 to 60% of itself, and typically moves a centre by 0.1 eV, or by 0.3 for an early metal's d and 0.7 for a metal's p."}, "notes": ["Our DFT code projects the states on free atoms' orbitals, made orthogonal by Löwdin's method, and our own script averages over energy, so counts and shares are approximate.", "A shell's centre is the mean energy of the middle 80% of its filled states, over all its element's atoms, and its marks are the means around their 10% and 90% points. Its count includes its share of the bonds, so a formally empty shell has one too.", "In our tests against measurement (in arXiv:1505.05245 and arXiv:2007.11150), r²SCAN put the d states of Zn and Cd 1.6 to 3.2 eV too high.", "Energies are from the Fermi level, and states are counted down to −12 eV, or −17 for Ti 3d and Zn 3d. A shell may have gaps between its marks, so its centre is a mean and needn't be a level. Weight in a distant band can pull a mark far out, and the centre too.", "Densities of states are of both spins, and are converged to about 5%, except beside narrow peaks and in dips. Those at the Fermi level are averaged over about 0.1 eV, so beside a steep edge they take in its tail.", "The rest of the states lies in shells that aren't named, such as most elements' outer s, or in no orbital, as between the atoms. Most metals' empty p shells aren't projected on, so their neighbours' counts and shares take in part of that weight."], "caution": "The crystal's structure or ground state is in some doubt; see the notes after the results.", "values": {"filled_shells": {"Ti 3d": {"electrons_per_atom": 3.0, "centre_eV": -1.97, "lower_mark_eV": -5.1, "upper_mark_eV": -0.3}, "Pd 4d": {"electrons_per_atom": 9.2, "centre_eV": -4.0, "lower_mark_eV": -5.1, "upper_mark_eV": -2.8}, "Zn 3d": {"electrons_per_atom": 10.0, "centre_eV": -7.32, "lower_mark_eV": -7.6, "upper_mark_eV": -6.9}}, "states_at_the_fermi_level_per_eV_per_atom": 0.35, "mean_states_per_eV_per_atom_in_ranges_from_the_fermi_level": {"−1.5 to 0 eV": 0.61, "−0.3 to 0 eV": 0.63, "0 to 0.3 eV": 0.26, "0 to 1.5 eV": 0.89}, "shares_at_the_fermi_level_percent": {"Ti 3d": 66, "Pd 4d": 10, "Zn 3d": 1, "the rest": 23}, "states_at_the_fermi_level_per_eV_per_atom_of_its_element": {"Ti 3d": 0.7, "Pd 4d": 0.11, "Zn 3d": 0.008}}, "structure": {"cell": {"a": 4.415, "c": 5.353}, "sites": [["Ti", "2d", "1/3", "2/3", 0.2108], ["Pd", "2d", "1/3", "2/3", 0.727], ["Zn", "1a", 0, 0, 0], ["Zn", "1b", 0, 0, 0.5]], "relaxed_in": "r²SCAN", "starting_structure": "a calculated one from the Open Quantum Materials Database"}, "ground_state": {"method": "r²SCAN", "program": "our DFT code", "energy_above_hull_meV_per_atom": 30, "magnetic_order": "none"}, "notes_on_the_results": {"notes": ["Within 1.5 eV of the Fermi level the density of states, per eV and atom and averaged over about 0.1 eV, is highest (1.70) at +1.20 eV. Within 1.5 eV of the Fermi level it is lowest (0.26) at +0.20 eV.", "The remaining notes are on the crystal's structure and ground state.", "The crystal lies 30 meV per atom above another structure of this formula, one built by analogy with a form of TiPtAl, in space group P6_3/mmc."]}, "run_times": {"this_property": ["Our DFT code, r²SCAN single point with density of states (6 atoms, 567 k-points, 3,468-point k-mesh for the density of states): 37 s on 4 vCPUs (Intel Xeon)."]}}